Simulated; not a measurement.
{"formula": "MoTe2", "space_group": "P2_1/m", "property": "dilute substitutional solute", "of": {"solute": "Ga"}, "method": {"name": "r²SCAN+rVV10 supercell, relaxed in a fixed cell and corrected for its strain", "program": "dft", "known_error": "In pure non-magnetic metals, plain r²SCAN missed 22 measured heats of solution by 0.13 eV on average and up to 0.5, 32 changes of volume by 0.6 Å³ and up to 3.8, with transition metals' the worst, and 18 bindings with a vacancy by 0.07 eV and up to 0.2, and all three heats at saturation were 0.3 to 0.7 eV too high; no compound was checked."}, "notes": ["One atom of Ga took the place of one of Te or Mo in a supercell of 48 atoms that repeats every 9.4 Å, and the atoms were relaxed in the fixed cell. Each of six unlike sites was calculated.", "An element's sites are numbered in the order in which the structure lists them.", "The values leave out spin–orbit coupling."], "structure": {"cell": {"a": 6.321, "b": 3.493, "c": 14.178, "beta": 92.65}, "sites": [["Mo", "2e", 0.1791, 0.25, 0.4929], ["Mo", "2e", 0.6807, 0.25, 0.0074], ["Te", "2e", 0.0838, 0.25, 0.1022], ["Te", "2e", 0.4078, 0.25, 0.8549], ["Te", "2e", 0.5614, 0.25, 0.3976], ["Te", "2e", 0.9356, 0.25, 0.645]], "relaxed_in": "r²SCAN+rVV10", "starting_structure": "a calculated one from the Materials Project"}, "values": {"replaces": "Te", "site": ["Te", "2e", 0.5614, 0.25, 0.3976], "heat_of_solution_from_its_element_eV": 0.61, "chemical_potential_of_the_replaced_atom_for_that_heat_from_its_element_eV": -0.29, "heat_of_solution_at_saturation_eV": 1.15, "change_of_volume_Å3_per_solute_atom": 0.8}, "ground_state": {"method": "r²SCAN+rVV10", "program": "dft", "energy_above_hull_meV_per_atom": 15, "magnetic_order": "none"}, "notes_on_the_results": {"notes": ["Its heat of solution on Te3 is 0.61 eV, counted from α-Ga (space group Cmce). That is for the growth of the host that favours the solute most, with a chemical potential, counted from the element at 0 K, of −0.29 eV for Te, in equilibrium with solid Mo₃Te₄ from the Materials Project. The heat would be 0.64 eV on Te1, 0.96 eV on Mo1, 1.00 eV on Mo2, 1.79 eV on Te2 and 1.80 eV on Te4, in the growth that favours each. So those differences needn't be site preferences. The Ga prefers the site of Te3 to that of Mo1 by 0.93 eV where the host is grown poorest in Te, and the site of Te3 to that of Mo1 by 0.05 eV where it is poorest in Mo. At saturation the heat on Te3 is 1.15 eV, with chemical potentials, counted from the elements at 0 K, of −0.54 eV for Ga and −0.29 eV for Te, in equilibrium with solid Mo₃Te₄ from the Materials Project and solid GaTe from the Materials Project. The higher the heat at saturation, the less dissolves.", "With the Ga on Te3, relaxing moves the nearest atoms: 3 Mo by 0.07 Å outwards on average. The Ga ends 0.57 Å off the site, and as nearest neighbours has 3 Mo at 2.55 to 2.70 Å and 2 Te at 2.96 Å. By the cell's stress and the host's bulk modulus, each atom of Ga would swell the crystal by 0.8 Å³, or 3% of a mean atom's volume. This state has no moments, and no run started with one on the solute.", "On Te1 the Ga would change the volume by +1.0 Å³, ends 0.58 Å off the site, and has 3 Mo at 2.55 to 2.70 Å and 2 Te at 2.96 Å. On Mo1 it would change the volume by +9.5 Å³, and has 6 Te at 2.67 to 2.89 Å and 2 Mo at 3.33 Å. On Mo2 it would change the volume by +10.1 Å³, and has 6 Te at 2.67 to 2.89 Å and 2 Mo at 3.32 Å. On Te2 it would change the volume by −4.8 Å³, and has 3 Mo at 2.59 to 2.65 Å.", "No site between the atoms was calculated. Each cell was relaxed again after the Ga had been pushed 0.3 Å off its place, so that no symmetry could hold it. That gained no more than 0.02 eV. A lower form may still have been missed. Zero-point motion and the entropy of vibrations are left out.", "The remaining notes are on the crystal's structure and ground state.", "The crystal lies 15 meV per atom above another structure of this formula, a measured one (COD 9009147) in space group P6_3/mmc."]}, "run_times": {"this_property": ["Choice of a supercell: 3 s on 16 vCPUs (Intel Xeon).", "r²SCAN+rVV10 single point (12 atoms, 480 k-points): 21 s on 16 vCPUs (AMD EPYC).", "r²SCAN+rVV10 single point, 16 runs: from 19 s (12 atoms, 480 k-points) to 2.2 min (48 atoms, 120 k-points) on 16 vCPUs (AMD EPYC), summing to 21 min.", "r²SCAN+rVV10 relaxation in a fixed cell, 18 runs (48 atoms, 16 k-points): from 37 s (6 steps) to 90 s (12 steps) on 16 vCPUs (AMD EPYC), summing to 19 min.", "Together these used 11 vCPU-hours.", "Its runs, timed or not, include those on the perfect crystal, but not any shared ones behind its elements' energies and its competing phases."]}}